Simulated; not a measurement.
{"formula": "K4Rh3IrSe8", "space_group": "R-3m", "property": "relaxed structure and formation energy", "method": {"name": "r²SCAN", "program": "dft", "known_error": "On compounds other than oxides and halides in our tests, it missed measured formation enthalpies by 0.06 eV per atom and volumes by 1.6% on average. Its competing phases and elements may have used any of our builds. Put on one zero, their energies agreed within 0.13 meV per atom in nine of ten, but about one magnetic run in fifty ended in another state."}, "notes": ["A learned potential took the relaxation's first steps, and DFT finished it. No distortion of lower symmetry was looked for, except any that an order of spins or orbitals brings, so the crystal may be unstable against one.", "The values with spin–orbit coupling rest on a further run, with no atom moved. All the others leave it out.", "The hull is built from a list of measured and predicted phases of these elements, in the same method. Most of those were relaxed by a learned potential and then loosely by DFT, which in a few left the potential's cell as it was.", "In our tests the cohesive energies of 22 transition metals missed by 0.4 eV per atom on average, and a compound carries its elements' errors in proportion.", "A label such as K1 counts that element's sites, in the structure's order.", "The formation energy is relative to bcc K, fcc Rh, fcc Ir and trigonal Se.", "Our list of phases has no other structure of this formula, so none was compared."], "caution": "Some of these results are doubtful; see the notes after them.", "structure": {"cell": {"a": 7.717, "c": 21.282}, "sites": [["K", "3a", 0, 0, 0], ["K", "9e", 0.5, 0, 0], ["Rh", "9d", 0.5, 0, 0.5], ["Ir", "3b", 0, 0, 0.5], ["Se", "6c", 0, 0, 0.2237], ["Se", "18h", 0.1665, 0.8335, 0.5567]], "relaxed_in": "r²SCAN", "before_relaxation": {"source": "a calculated one from the Alexandria database", "space_group": "R-3m", "cell": {"a": 7.818, "c": 21.261}, "sites": [["K", "3a", 0, 0, 0], ["K", "9e", 0.5, 0, 0], ["Rh", "9d", 0.5, 0, 0.5], ["Ir", "3b", 0, 0, 0.5], ["Se", "6c", 0, 0, 0.2228], ["Se", "18h", 0.1664, 0.8336, 0.5559]]}}, "values": {"formation_energy_eV_per_atom": -0.845, "energy_above_hull_meV_per_atom": 2, "cohesive_energy_eV_per_atom": 3.79, "band_gap_eV": 0.96, "density_g_per_cm3": 5.85, "volume_Å3_per_atom": 22.87, "magnetic_order": "none", "formation_energy_with_spin_orbit_eV_per_atom": -0.843, "band_gap_with_spin_orbit_eV": 0.91, "dimensions_of_bonding": 3, "is_polar": false, "nearest_neighbours_Å": {"Ir–Se": 2.53, "Rh–Se": 2.53, "K–Se": 3.23}, "neighbours": {"K1": "6 Se at 3.23 Å", "K2": "6 Se at 3.23 Å", "Rh": "6 Se (4 at 2.53 and 2 at 2.54 Å) [RhSe₆ octahedron, angles 81 to 99°]", "Ir": "6 Se at 2.53 Å [IrSe₆ octahedron, angles 81 to 99°]", "Se1": "3 Rh at 2.54 Å and 3 K at 3.23 Å", "Se2": "1 Ir at 2.53 Å, 2 Rh at 2.53 Å and 3 K at 3.23 Å"}, "shortest_distances_of_other_pairs_Å": {"K–K": 3.86, "Rh–Rh": 3.86, "Rh–Ir": 3.86}, "lowest_mixture_of_other_formulas": [{"formula": "KRhSe2", "space_group": "P-3m1", "share_of_atoms": 0.75, "formation_energy_eV_per_atom": -0.872, "structure_is_from": "Alexandria"}, {"formula": "KIrSe2", "space_group": "P-3m1", "share_of_atoms": 0.25, "formation_energy_eV_per_atom": -0.774, "structure_is_from": "OQMD"}], "energy_above_that_mixture_meV_per_atom": 2}, "notes_on_the_results": {"notes": ["Through its 6 Se, Rh shares edges with 4 Rh and 2 Ir. Through its 6 Se, Ir shares edges with 6 Rh. That count leaves out K.", "No moments survive from a start with parallel spins.", "Whether the band gap is direct is left open, since the calculated cell is nearly 4 copies of a smaller one, whose bands it folds together.", "At its size, the gap in r²SCAN is typically 20 to 40% too narrow, by our tests, and can be under half the real one."]}, "run_times": {"relaxation_and_ground_state": ["The learned potential PET-MAD, first guess at the structure, which DFT may not use (16 atoms): 17 s on 4 vCPUs (AMD EPYC).", "r²SCAN single point, 3 runs (16 atoms): from 9 s (16 k-points) to 23 s (3×3×3 k-mesh, spin-polarised) on 4 vCPUs (Intel Xeon), summing to 53 s.", "r²SCAN relaxation (16 atoms, 3×3×3 k-mesh, 6 steps): 19 s on 4 vCPUs (Intel Xeon).", "r²SCAN single point with band energies (16 atoms, 3×3×3 k-mesh, bands at 40 k-points): 7 s on 16 vCPUs (Intel Xeon).", "r²SCAN single point with band energies, 2 runs (16 atoms, 3×3×3 k-mesh): 21 s (bands at 12 k-points) and 42 s (bands at 31 k-points) on 4 vCPUs (Intel Xeon).", "r²SCAN+SOC single point with band energies (16 atoms, 16 k-points, bands at 10 k-points): 11 s on 16 vCPUs (Intel Xeon).", "Together these used 15 vCPU-minutes."]}}